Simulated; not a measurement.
{"formula": "SrCeAgSe2S", "space_group": "Cmcm", "property": "refractive index and optical absorption", "method": {"name": "r²SCAN+rVV10 by independent particles, moved to HSE06's gap, without excitons, local fields, phonons or spin–orbit coupling", "program": "dft", "known_error": "We have no test on magnets, and in our tests on 54 other crystals with direct gaps over 1.2 eV, it missed the refractive index measured below the gap by 3% on average."}, "notes": ["Spin–orbit coupling, which is left out, splits a partly filled f shell, and may change the gap and this spectrum markedly.", "The onsets share the error of HSE06's gap. We have no test on such magnets, and in our tests on 44 magnetic insulators of 3d metals HSE06 missed the measured gap by 0.7 eV on average.", "Coordinates of k are in the reciprocal axes of the conventional cell.", "The remaining notes are on the crystal's structure and ground state.", "r²SCAN leaves the 4f electron of trivalent Ce at the Fermi level, which can make an insulator a metal. A partly filled 4f shell has several states in r²SCAN, and a calculation can end in one that is up to 0.1 eV per atom above the lowest.", "r²SCAN+rVV10 can choose the wrong magnetic order, or give one to a crystal that really has none."], "caution": "Some of these results are doubtful; see the notes after them.", "structure": {"cell": {"a": 4.233, "b": 13.614, "c": 10.659}, "sites": [["Ag", "4c", 0, 0.4773, 0.25], ["Sr", "4c", 0, 0.7426, 0.25], ["Ce", "4a", 0, 0, 0], ["Se", "8f", 0, 0.353, 0.0625], ["S", "4c", 0, 0.0845, 0.25]], "relaxed_in": "r²SCAN+rVV10", "starting_structure": "a calculated one from the Open Quantum Materials Database"}, "values": {"refractive_index_at_long_wavelengths": 2.34, "electronic_permittivity": 5.46, "refractive_index_at_589_nm": 2.43, "refractive_index_at_589_nm_by_polarisation": {"along a": 2.46, "along b": 2.42, "along c": 2.41}, "birefringence_at_long_wavelengths": 0.043, "birefringence_at_589_nm": 0.048, "abbe_number": null, "onset_of_direct_absorption_at_1_per_μm_eV": 2.88, "onset_above_band_gap_eV": 0.55, "onset_of_direct_absorption_at_10_per_μm_eV": 4.56, "direct_absorption_at_589_nm_per_μm": 0, "efficiency_of_an_ideal_solar_cell_0.5_μm_thick_by_direct_absorption_percent": 2.7}, "ground_state": {"method": "r²SCAN+rVV10", "program": "dft", "energy_above_hull_meV_per_atom": 13, "magnetic_order": "antiferromagnetic", "kind_of_order_is_decided_in_this_method": false}, "notes_on_the_results": {"notes": ["Every transition is moved up by 1.89 eV, which makes the least direct gap 2.79 eV, as in HSE06. The band gap in HSE06 is 2.33 eV, and without phonons nothing is absorbed between the two.", "The transition across r²SCAN+rVV10's least direct gap, at the zone-boundary point k = (0, 1, 0), is forbidden or nearly so: its Kane energy 2|p|²/m is under 0.01 eV. The first transition at that point whose mean Kane energy is 1 eV or more lies 1.98 eV higher.", "Some polarisation reaches 1 per μm at 2.84 eV, and each has done so by 3.50 eV. But they don't all reach it at once until 4.23 eV. By axis, it is first reached at 2.95 eV along a, 3.49 eV along b and 2.84 eV along c.", "Up to 10 eV, the mean ε₂, smoothed by 0.1 eV, has peaks of 0.16 at 3.0 eV, 8.5 at 5.9 eV and 8.7 at 7.0 eV.", "The mean index rises by 0.0741 from 656 to 486 nm, for an Abbe number of 19.3, which doesn't count, since with phonons the crystal would absorb some of that light across its indirect gap.", "Sunlight (AM1.5G) offers 8.6 mA/cm² above the band gap of 2.33 eV, of which a film 500 nm thick on a mirror, with no reflection at its front, absorbs 1.5 by direct transitions. With only the radiative loss of a perfect absorber with that gap, a film's efficiency would be 2.7%. With so indirect a gap a real film also absorbs with a phonon's help, as silicon does, and could be far more efficient. That is as uncertain as the absorption near the edge.", "The shift exceeds the gap that it corrects, so the strength of the absorption near the edge is uncertain. Where that absorption is strong, the index is uncertain too, even at long wavelengths. In a magnet one shift for all transitions is crude, and those within an ion's own shell, which colour many such crystals, are missing. r²SCAN+rVV10 misplaces the f levels of Ce, so the transitions from or to them are unreliable.", "The remaining notes are on the crystal's structure and ground state.", "The magnetic order is undecided, since the lowest states are too close to rank with confidence.", "The gap depends on the order: in r²SCAN+rVV10 and on the same k-points, another state, with a net moment of 1.0 μB per formula unit, has a gap that is 0.06 eV narrower.", "Beside the open 4f shell of trivalent Ce, the gap in r²SCAN+rVV10 usually opens at the 4f levels, and one of this size was typically a third of HSE06's in our tests."]}, "run_times": {"this_property": ["HSE06 single point with band energies (12 atoms, 24 k-points, bands at 5 k-points, spin-polarised): 8.8 min on 16 vCPUs (Intel Xeon).", "r²SCAN+rVV10 single point with independent-particle optics, 2 runs (12 atoms, 144 k-points, spin-polarised): 1.9 min (1 k-point for the optics, 53 empty bands) and 21 min (90 empty bands, k·p interpolation between the k-points) on 16 vCPUs (Intel Xeon).", "Together these used 8.4 vCPU-hours."]}}